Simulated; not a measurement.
{"formula": "LiSrAlF6", "space_group": "P2_1/c", "property": "Bader charges", "method": {"name": "r²SCAN, with Bader's analysis of the density", "program": "our DFT code", "known_error": "In our tests on over 100 crystals, our DFT code's and VASP's mean charges of an element differed by 0.01 e in the median, and by about 0.3 e at most, in perchlorates, where our DFT code's match a calculation with all the electrons."}, "notes": ["A Bader charge is not an oxidation state: in a salt it's usually smaller, and in an alloy it also counts how the atoms share the space.", "Our own script averages the atoms' charges, and gives any maximum of the density on a bond between two like atoms of a non-metal or metalloid to those atoms.", "The remaining notes are on the crystal's structure and ground state.", "The gap of a halide in r²SCAN is typically 25 to 35% too narrow, by our tests."], "structure": {"cell": {"a": 5.032, "b": 10.172, "c": 8.38, "beta": 90.72}, "sites": [["Li", "4e", 0.2418, 0.0743, 0.1646], ["Sr", "4e", 0.1752, 0.6802, 0.0254], ["Al", "4e", 0.2668, 0.0986, 0.761], ["F", "4e", 0.0338, 0.5155, 0.8177], ["F", "4e", 0.0967, 0.2426, 0.2292], ["F", "4e", 0.1332, 0.1061, 0.9564], ["F", "4e", 0.3626, 0.1115, 0.5545], ["F", "4e", 0.3979, 0.5664, 0.2824], ["F", "4e", 0.4251, 0.6645, 0.6765]], "relaxed_in": "r²SCAN", "starting_structure": "a calculated one from the Materials Project"}, "values": {"mean_charges_e": {"Li": 0.92, "Sr": 1.76, "Al": 2.63, "F": -0.89}, "mean_basin_volumes_Å3": {"Li": 3.1, "Sr": 16.5, "Al": 3.0, "F": 14.1}}, "ground_state": {"method": "r²SCAN", "program": "our DFT code", "energy_above_hull_meV_per_atom": 10, "magnetic_order": "none"}, "notes_on_the_results": {"notes": ["The remaining notes are on the crystal's structure and ground state.", "The crystal lies 10 meV per atom above another structure of this formula, one from the Materials Project in space group P-31c."]}, "run_times": {"this_property": ["Our DFT code, r²SCAN single point with Bader charges (36 atoms, 96 k-points): 17 s on 16 vCPUs (AMD EPYC)."]}}